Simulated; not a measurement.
{"title": "Selective deposition: binding and first reactions of Si(nPr)Cl₃ [trichloro(propyl)silane] on bare Ru(0001)", "notation": "A star marks what is bound to the surface. nPr is propyl.", "series": [{"series": "Selective deposition: Si(nPr)Cl₃ [trichloro(propyl)silane] on each surface", "what_changes": "the surface"}, {"series": "Selective deposition: each inhibitor on bare Ru(0001)", "what_changes": "the inhibitor"}], "method": {"slab": "The slab was cut from the bulk crystal, with 4 atomic layers. The lowest 2 are held at the bulk's places. For this record DFT relaxed all but the 32 held atoms of the slab's 64 (Ru₆₄), in a periodic cell of 10.79 by 10.79 Å at 120° (1.01 nm²) that is 27.5 Å high.", "dft": "Plane-wave PAW DFT, with a cutoff of 510 eV (around which the plane waves fade out), a 3×3 mesh of k-points shifted from Γ by 0.5 and 0.5 of a step, Gaussian smearing of 0.2 eV and a dipole correction. Each gas is one molecule in a box, at the same cutoff. Structures were converged on r²SCAN+rVV10's own forces, to 0.03 eV/Å unless a doubt says otherwise, by our optimiser, in which a learned potential only chooses the next point. Each energy is then a single point with a search for lower electronic states, magnetic ones included. The values in optB88-vdW, rev-vdW-DF2 and RPBE are such single points on r²SCAN+rVV10's structures, and not those methods' own minima or saddles. RPBE has no dispersion term, so can put a state that dispersion binds, as it does a large adsorbed molecule, far too high.", "search_for_poses": "Poses of the whole molecule were proposed by the learned potential PET-MAD-S 1.6.0 and another learned potential, from 240 starts and by brief heating. DFT relaxed 7 of the lowest. The bound state is the lowest that stayed whole, of those and of the reactions' own starts, and a lower one may exist.", "search_for_reactions": "The sorts of reaction were chosen by rule, from the molecule's groups and the face's sites. Each was searched with the potential PET-MAD (PET-MAD-S 1.6, learned from r²SCAN without spin), with D3(BJ) added, from many docked starts at a few sites of each kind and from the lowest poses, by climbing from half-made bonds and by driving them. DFT followed the likeliest paths of the likeliest sorts, going by their tops and by how firmly their products are held. A product is its own path's, and a lower one may lie at another site. A saddle has a negative curvature in DFT, and was followed down on both sides. No barrier was searched for between the gas, the bound state and a path's own start. A lower path, or another reaction altogether, may exist.", "warnings": "The optimiser's points go through the program's interface for dynamics, which can warn of a trajectory's energy whenever the search jumps to an unrelated structure. A real change of electronic state at a given structure shows against its single point, and is then listed as a doubt.", "states": "All of these are r²SCAN+rVV10's, unless a key names another method. An atom's number is its place in the cell, and a bonded neighbour is any atom within about 1.3 times the sum of the covalent radii, which at a saddle can be a mere contact. Energies count from the surface before the step, with any arriving gas far away. An imaginary wavenumber is from DFT's curvature along a direction that the optimiser's model gave, so its size is a lower limit. Where a molecule has no bound empty level, its LUMO is a state of its box. A d band's centre is taken from 10 eV below the Fermi level to 5 eV above. The dipole is the whole cell's, and is positive where its positive end is on top. Lists of vibrations hold the other atoms still, and so can give a smaller imaginary one. Positions are those of the molecule and the atoms that hold it, with the vacuum along +z."}, "known_errors": ["This method's transition states missed our check against measurements: r²SCAN+rVV10 put 18 of 19, mostly of small molecules on silicon and metals, lower against the gas than experiments do, and was off by 0.38 eV on average (76% of their mean size, or 3.7 decades in a rate at 250 °C), and rev-vdW-DF2 by 0.30 eV (59%). A second check judged r²SCAN+rVV10's mean errors by pass marks that we fixed beforehand. Its measurements are mostly of small molecules, and its desorptions mostly of weakly bound ones, near 200 K. The 55 free-energy barriers to desorption from metals were 22% off, mostly too high, which passes, but is no better than guessing one value for all (rev-vdW-DF2 was 30% off, mostly too low, and misses). Without Au and Ag r²SCAN+rVV10's error is 32%, which would miss. The 31 on bare oxides and graphite were 18% off, which passes (rev-vdW-DF2 was 29% off, and misses). The 20 prefactors of desorption were 1.5 decades off, mostly too high, which only just passes, but is no better than guessing one value for all. The 16 free-energy barriers to a first reaction on metals were 26% off, mostly too low, which misses (rev-vdW-DF2 was 26% off, mostly too low, and misses). The 14 free-energy barriers to a layer's decomposition on metals were 51% off, mostly too high, which misses, and is no better than guessing one value for all (rev-vdW-DF2 was 50% off, and misses). The worst was four times too high, in a perfect layer that left its fragments no free site, and 3 more layers gave no value. The 10 chances that a precursor reacts at a collision were 4.2 decades off, too high in 8, which misses, and is no better than guessing one value for all (rev-vdW-DF2 was 4.0 decades off, too high in 8, and misses). About half of those references are our estimates from the dose that saturates a face, whereas the calculation is for its best site. The 12 chances that H₂ or CH₄ reacts at a collision with a metal were 1.6 decades off, too high in 12, which passes (rev-vdW-DF2 was 1.0 decades off, too high in 10, and passes). The 43 full layers' densities were 27% off, which misses. On metals the outcome was right for 42 of 43 molecules that react on heating, and 18 of 27 that leave whole, which misses. Another 5 of its slowest cases hadn't ended. No rate was checked for a precursor of Mo, Ru or Hf, on a native oxide, or for any precursor on a layer.", "In r²SCAN+rVV10, 39 bound states moved by 0.02 eV on average (1% of the binding), and by 0.2 eV at most. The tops of 34 fastest reactions moved by 0.11 eV (11% of the barrier): four were lower by 0.1 to 0.5 eV, and three were higher, the worst by 0.8 and 1.2 eV. Once a slower reaction's top fell by 0.5 eV, which made it the fastest. Both searches share their potentials and their rules for sites, so they can miss the same path.", "Outside the rates, energies are electronic ones, extrapolated to no smearing, with no zero-point, thermal or entropy terms and no spin–orbit coupling. They hold for this slab and coverage, and the slab's size wasn't varied for this case.", "The face is one ideal slab, without steps, defects or impurities other than any that its description names, and it carries one such molecule in each cell.", "These are calculated steps on ideal slabs, and no forecast of whether or where a film grows, even where the methods agree. A rule that we built on such steps called 22 of 50 published cases of selective deposition rightly (44%), where always saying “no selectivity” gets 25."], "binding": {"value": {"quantity": "adsorption energy, which is negative where it binds. With its sign turned it's the barrier to desorption, if none lies in the way of adsorption", "eV": {"r²SCAN+rVV10": -1.11, "optB88-vdW": -0.91, "rev-vdW-DF2": -0.83, "RPBE": 0.74}, "agreement": "The slab's 3 methods with dispersion agree on the sign, and span 0.28 eV, or 25% of r²SCAN+rVV10's value. RPBE, without dispersion, has the opposite sign to r²SCAN+rVV10."}, "relaxed_poses_above_the_lowest_in_r²SCAN+rVV10_eV": "0.00 (it reacted), 0.92 (it reacted), 0.94 (it reacted), 3.07, 3.07, 3.17, 3.23. These are the relaxations' own energies, before any search for a lower magnetic state.", "held_by": "2 bonds between its Cl and the face's Ru", "shortest_distances_Å": {"its Cl to the face's Ru": 2.6}, "states": {"the surface alone": {"bonded_neighbours_Å": {"Ru49": "9 Ru at 2.57 to 2.70", "Ru53": "9 Ru at 2.57 to 2.70"}, "bader_charges_e": {"Ru49": -0.06, "Ru53": -0.06}, "work_function_eV": 5.15, "d_band_centres_from_the_fermi_level_eV": {"Ru49": -1.65, "Ru53": -1.65}, "dipole_e_Å": 0.02}, "the free molecule": {"bonded_neighbours_Å": {"Cl76": "Si65 2.04", "Cl78": "Si65 2.04"}, "bader_charges_e": {"Cl76": -0.78, "Cl78": -0.78}, "homo_lumo_gap_eV": {"r²SCAN+rVV10": 7.27}}, "the bound molecule": {"bonded_neighbours_Å": {"Ru49": "9 Ru at 2.60 to 2.74, Cl76 2.63", "Ru53": "Cl78 2.60, 9 Ru at 2.60 to 2.74", "Cl76": "Si65 2.07, Ru49 2.63", "Cl78": "Si65 2.07, Ru53 2.60"}, "bader_charges_e": {"Ru49": 0.01, "Ru53": 0.01, "Cl76": -0.76, "Cl78": -0.76, "sum over the atoms from the gas": -0.05}, "work_function_eV": 4.09, "dipole_e_Å": 0.6}}, "vibrations": {"method": "r²SCAN+rVV10, harmonic, with imaginary wavenumbers written as negative", "moving_atoms": "C3H7Cl3Si", "zero_point_energy_less_the_reactants_eV": -0.03, "wavenumbers_per_cm": [3099, 3053, 3026, 3017, 2944, 2936, 2839, 1477, 1462, 1454, 1390, 1388, 1350, 1315, 1213, 1203, 1069, 1040, 992, 905, 789, 758, 668, 557, 522, 452, 321, 275, 257, 228, 202, 181, 169, 126, 99, 82, 78, 74, 53, 41, 34, 22]}, "positions_Å": "Ru49 1.33 0.78 12.35; Ru53 4.06 0.79 12.35; Si65 2.79 0.11 15.83; C66 4.42 -3.75 15.86; C67 4.38 -2.23 15.89; C68 2.95 -1.71 15.69; H69 4.00 -4.13 14.92; H70 3.84 -4.19 16.67; H71 5.45 -4.12 15.92; H72 4.79 -1.86 16.83; H73 5.02 -1.83 15.09; H74 2.26 -2.15 16.43; H75 2.57 -2.03 14.70; Cl76 1.05 0.85 14.96; Cl77 2.79 0.73 17.77; Cl78 4.35 1.11 14.91"}, "reactions": [{"sort": "scission of its Si–Cl bond", "equation": "Si(nPr)Cl₃ → SiC₃H₇Cl* + Cl* + Cl*, in which further bonds part too", "reacting_bonds": {"where_the_path's_search_began": "over one Ru atom", "bonds_to_break": ["Si65–Cl78"], "pairs_that_the_search_drew_together": ["Si65–Ru53", "Cl78–Ru53"]}, "outcome": "One saddle was found on the path. The product has a lower form, which a learned potential found and DFT relaxed, and the way to it wasn't calculated. The reaction energy is that form's.", "doubts": ["Some of these results are doubtful; see the notes after them."], "values": [{"quantity": "barrier, from the bound molecule to the highest saddle", "eV": {"r²SCAN+rVV10": 0.38, "optB88-vdW": 0.45, "rev-vdW-DF2": 0.38, "RPBE": 0.63}, "agreement": "The slab's 3 methods with dispersion span 0.07 eV, or 18% of r²SCAN+rVV10's value."}, {"quantity": "energy of the highest saddle, from the reactants apart", "eV": {"r²SCAN+rVV10": -0.73, "optB88-vdW": -0.46, "rev-vdW-DF2": -0.45, "RPBE": 1.38}, "agreement": "The slab's 3 methods with dispersion agree on the sign, and span 0.28 eV, or 38% of r²SCAN+rVV10's value. RPBE, without dispersion, has the opposite sign to r²SCAN+rVV10."}, {"quantity": "reaction energy with all the products on the surface, from the reactants apart", "eV": {"r²SCAN+rVV10": -4.07, "optB88-vdW": -3.47, "rev-vdW-DF2": -3.61, "RPBE": -1.72}, "agreement": "The slab's 3 methods with dispersion agree on the sign, and span 0.60 eV, or 15% of r²SCAN+rVV10's value. RPBE, without dispersion, has the same sign as r²SCAN+rVV10."}], "notes": ["In the potential, 4 of the 25 paths that were found reached the product with no saddle."], "states": [{"state": "the path's start", "is": "a minimum", "energy_eV": -1.11, "lengths_Å": {"Si65–Cl78": 2.07, "Si65–Ru53": 3.78, "Cl78–Ru53": 2.59}, "bonded_neighbours_Å": {"Ru53": "Cl78 2.59, 9 Ru at 2.60 to 2.74", "Si65": "C68 1.84, Cl77 2.04, Cl76 2.07, Cl78 2.07", "Cl78": "Si65 2.07, Ru53 2.59"}, "bader_charges_e": {"Ru53": 0.01, "Si65": 2.93, "Cl78": -0.76, "sum over the atoms from the gas": -0.05}, "work_function_eV": 4.1, "dipole_e_Å": 0.6, "other_bonds_since_the_reactants": "Ru49–Cl76 formed"}, {"state": "the saddle", "is": "a saddle", "energy_eV": -0.73, "lengths_Å": {"Si65–Cl78": 2.14, "Si65–Ru53": 2.98, "Cl78–Ru53": 2.48}, "imaginary_wavenumber_per_cm": 145, "bonded_neighbours_Å": {"Ru53": "Cl78 2.48, 9 Ru at 2.65 to 2.75", "Si65": "C68 1.86, Cl77 2.09, Cl76 2.12, Cl78 2.14", "Cl78": "Si65 2.14, Ru53 2.48"}, "bader_charges_e": {"Ru53": -0.05, "Si65": 2.71, "Cl78": -0.73, "sum over the atoms from the gas": -0.18}, "work_function_eV": 4.5, "dipole_e_Å": 0.37, "other_bonds_since_the_reactants": "Ru49–Cl76 formed"}, {"state": "the path's end", "is": "a minimum", "energy_eV": -3.27, "lengths_Å": {"Si65–Cl78": 3.2, "Si65–Ru53": 2.32, "Cl78–Ru53": 2.49}, "bonded_neighbours_Å": {"Ru53": "Si65 2.32, Cl78 2.49, 9 Ru at 2.67 to 2.79", "Si65": "C68 1.89, Cl77 2.08, Ru53 2.32, Ru49 2.37, Ru52 2.65", "Cl78": "Ru57 2.40, Ru58 2.43, Ru53 2.49"}, "bader_charges_e": {"Ru53": -0.2, "Si65": 1.91, "Cl78": -0.46, "sum over the atoms from the gas": -0.49}, "work_function_eV": 4.61, "dipole_e_Å": 0.3, "other_bonds_since_the_reactants": "Ru49–Si65, Ru49–Cl76, Ru52–Si65, Ru52–H75, Ru57–Cl78, Ru58–Cl78, Ru61–Cl76 and Ru64–Cl76 formed, and Si65–Cl76 parted"}, {"state": "the settled product", "bonded_neighbours_Å": {"Ru53": "Si65 2.35, 9 Ru at 2.58 to 2.76", "Si65": "C68 1.87, Cl77 2.25, Ru49 2.34, Ru53 2.35", "Cl78": "Ru62 2.47, Ru57 2.48, Ru58 2.49"}, "bader_charges_e": {"Ru53": -0.26, "Si65": 1.62, "Cl78": -0.49}, "work_function_eV": 4.65, "dipole_e_Å": 0.28}], "vibrations_at_its_top": {"method": "r²SCAN+rVV10, harmonic, with imaginary wavenumbers written as negative", "moving_atoms": "C3H7Cl3RuSi", "zero_point_energy_less_the_reactants_eV": -0.06, "wavenumbers_per_cm": [3097, 3050, 3031, 3012, 2911, 2825, 2758, 1474, 1453, 1437, 1396, 1390, 1341, 1292, 1199, 1186, 1065, 1041, 976, 907, 787, 740, 669, 485, 453, 394, 301, 270, 267, 237, 228, 216, 174, 160, 155, 137, 132, 106, 86, 71, 58, 45, 39, 27, -145]}, "positions_Å": {"the saddle": "Ru49 1.32 0.79 12.33; Ru53 4.04 0.78 12.43; Si65 3.09 0.25 15.21; C66 4.61 -3.64 15.72; C67 4.59 -2.13 15.58; C68 3.18 -1.60 15.34; H69 4.17 -4.12 14.83; H70 4.02 -3.97 16.58; H71 5.62 -4.03 15.83; H72 5.03 -1.65 16.46; H73 5.24 -1.84 14.73; H74 2.52 -1.85 16.18; H75 2.73 -2.12 14.47; Cl76 1.15 0.98 14.79; Cl77 3.12 0.86 17.21; Cl78 4.92 1.25 14.71", "the settled product": "Ru49 1.33 0.78 12.30; Ru53 4.06 0.75 12.32; Ru54 2.69 3.14 12.35; Ru57 6.71 0.80 12.30; Ru58 5.42 3.13 12.30; Ru60 8.09 -1.56 12.32; Ru61 9.47 0.77 12.31; Ru62 8.09 3.12 12.32; Ru64 0.00 -1.55 12.33; Si65 2.67 0.94 14.21; C66 4.37 -0.65 17.74; C67 4.24 0.15 16.45; C68 2.82 0.07 15.86; H69 4.15 -1.70 17.57; H70 3.68 -0.28 18.50; H71 5.38 -0.58 18.14; H72 4.50 1.20 16.63; H73 4.96 -0.22 15.71; H74 2.08 0.47 16.56; H75 2.55 -0.98 15.66; Cl76 -1.39 -0.77 14.25; Cl77 2.74 3.09 14.86; Cl78 6.76 2.34 14.24"}, "notes_on_the_results": {"doubts": ["By the path's end, Ru49–Si65, Ru49–Cl76, Ru52–Si65, Ru61–Cl76 and Ru64–Cl76 formed, and Si65–Cl76 parted too. The energies include that."]}}, {"sort": "a reaction in which its Si–Cl bond parts", "equation": "Si(nPr)Cl₃ → SiC₃H₇* + Cl* + Cl* + Cl*", "reacting_bonds": {"where_the_path's_search_began": "as in a pose that reacted while it was relaxed", "bonds_to_break": ["Si65–Cl77"], "pairs_that_the_search_drew_together": ["Si65–Ru61", "Cl77–Ru55"], "bonds_free_to_break_or_stay": ["Si65–Cl78", "Si65–Cl76"]}, "outcome": "One saddle was found on the path. The product has a lower form, which a learned potential found and DFT relaxed, and the way to it wasn't calculated. The reaction energy is that form's.", "values": [{"quantity": "barrier, from the bound molecule to the highest saddle", "eV": {"r²SCAN+rVV10": 0.65, "optB88-vdW": 0.64, "rev-vdW-DF2": 0.59, "RPBE": 0.67}, "agreement": "The slab's 3 methods with dispersion span 0.06 eV, or 9% of r²SCAN+rVV10's value."}, {"quantity": "energy of the highest saddle, from the reactants apart", "eV": {"r²SCAN+rVV10": -0.46, "optB88-vdW": -0.28, "rev-vdW-DF2": -0.24, "RPBE": 1.41}, "agreement": "The slab's 3 methods with dispersion agree on the sign, and span 0.22 eV, or 48% of r²SCAN+rVV10's value. RPBE, without dispersion, has the opposite sign to r²SCAN+rVV10."}, {"quantity": "reaction energy with all the products on the surface, from the reactants apart", "eV": {"r²SCAN+rVV10": -4.7, "optB88-vdW": -3.92, "rev-vdW-DF2": -4.14, "RPBE": -2.16}, "agreement": "The slab's 3 methods with dispersion agree on the sign, and span 0.78 eV, or 17% of r²SCAN+rVV10's value. RPBE, without dispersion, has the same sign as r²SCAN+rVV10."}], "states": [{"state": "the saddle", "is": "a saddle", "energy_eV": -0.46, "lengths_Å": {"Si65–Cl77": 2.17, "Si65–Ru61": 3.92, "Cl77–Ru55": 4.15, "Si65–Cl78": 2.13, "Si65–Cl76": 2.05}, "imaginary_wavenumber_per_cm": 166, "bonded_neighbours_Å": {"Ru55": "9 Ru at 2.58 to 2.72", "Ru61": "9 Ru at 2.54 to 2.75", "Si65": "C68 1.85, Cl76 2.05, Cl78 2.13, Cl77 2.17", "Cl76": "Si65 2.05", "Cl77": "Si65 2.17, Ru49 2.51", "Cl78": "Si65 2.13, Ru64 2.50"}, "bader_charges_e": {"Ru55": -0.08, "Ru61": -0.07, "Si65": 2.76, "Cl76": -0.76, "Cl77": -0.74, "Cl78": -0.74, "sum over the atoms from the gas": -0.15}, "work_function_eV": 4.05, "dipole_e_Å": 0.62, "other_bonds_since_the_reactants": "Ru49–Cl77 and Ru64–Cl78 formed"}, {"state": "the settled product", "bonded_neighbours_Å": {"Ru55": "Cl77 2.46, 9 Ru at 2.57 to 2.74", "Ru61": "Cl76 2.47, 9 Ru at 2.58 to 2.74", "Si65": "C68 1.87, Ru49 2.31, Ru52 2.32, Ru64 2.48", "Cl76": "Ru61 2.47, Ru62 2.48, Ru57 2.49", "Cl77": "Ru55 2.46, Ru50 2.49, Ru54 2.50", "Cl78": "Ru64 2.45, Ru60 2.48, Ru59 2.48"}, "bader_charges_e": {"Ru55": 0.1, "Ru61": 0.12, "Si65": 1.34, "Cl76": -0.49, "Cl77": -0.49, "Cl78": -0.48}, "work_function_eV": 4.47, "dipole_e_Å": 0.37}]}], "other_sorts_that_were_searched": [{"sort": "scission of one of its C–H bonds", "equation": "Si(nPr)Cl₃ → C₃H₆Cl₃Si* + H*, by C–H scission", "outcome": "The potential ranked it behind those above, so DFT didn't follow it."}], "rates": {"about": "Rates are by transition-state theory, from each named method's energies on r²SCAN+rVV10's structures, with a value for each temperature. The spread is the range of the methods' logarithms. rev-vdW-DF2 and optB88-vdW are close kin, so their agreement shows little. Gases are ideal, with their translation, rigid rotation, symmetry number and spin. Calculated vibrations are r²SCAN+rVV10's harmonic ones, of the whole molecule and of the surface's light atoms that it engages. A small imaginary one counts as real, and any under 50 cm⁻¹ is raised to that. Estimated vibrations come from a rule of ours, which turns a gas's rigid motions into soft vibrations and is fitted to calculated ones, so their prefactors are only typical ones. On 919 calculated states, most of them outside that fit, it misses the free energy's thermal part by 12% on average (about 13-fold in a rate at 280 °C), and by far more with bulky ligands, so it's shifted to match a like calculated state where there is one. Every site is taken to cover 0.2 nm², to match the calculated one, to ignore its neighbours and to trap each molecule that strikes it while it's empty. Desorption follows from that by detailed balance. “At once” marks a constant over kT/h, about 10¹³ s⁻¹, where this theory fails and no spread is given. A reaction's rate is how fast an unreacted site is converted for good, if that were its only reaction. A product can fall back until its by-product leaves, or until a further step uses it up, which is assumed to take a second. Only the time that a site spends unreacted is counted, so a rate can exceed that step's. The rate includes the wait for a molecule, so it can't exceed the collisions, and methods that all reach that limit may still differ on the barrier. Tunnelling, other conformers and a weakly bound molecule's free gliding are left out, so the spread isn't the whole error. These are single steps on an ideal face, and not rates of growth.", "celsius": [150, 250, 350, 450], "gas_pressure_Pa": 10, "log10_collisions_with_a_site_per_second": [4.3, 4.2, 4.2, 4.2], "the_whole_molecule": {"vibrations": "calculated", "entropy_of_adsorption_J_per_mol_K_at_250_C_and_1_bar": -185, "desorption": {"log10_prefactor_per_second_at_250_C": 17.7, "arrhenius_activation_energy_eV_at_250_C": {"r²SCAN+rVV10": 1.04, "rev-vdW-DF2": 0.76, "optB88-vdW": 0.85}, "log10_rate_constant_per_second": {"r²SCAN+rVV10": [5.3, 7.7, 9.3, 10.4], "rev-vdW-DF2": [8.6, 10.4, 11.5, 12.4], "optB88-vdW": [7.6, 9.5, 10.8, 11.7], "spread": [3.3, 2.7, 2.2, 2.0]}}, "log10_share_of_sites_taken_if_it_did_not_react": {"r²SCAN+rVV10": [-1.0, -3.4, -5.1, -6.2], "rev-vdW-DF2": [-4.3, -6.1, -7.3, -8.2], "optB88-vdW": [-3.3, -5.3, -6.6, -7.6], "spread": [3.3, 2.7, 2.2, 2.0]}}, "reactions": [{"equation": "Si(nPr)Cl₃ → SiC₃H₇Cl* + Cl* + Cl*, in which further bonds part too", "vibrations": "calculated", "over_its_transition_state_from_the_bound_molecule": {"log10_prefactor_per_second_at_250_C": 12.4, "arrhenius_activation_energy_eV_at_250_C": {"r²SCAN+rVV10": 0.35, "rev-vdW-DF2": 0.35, "optB88-vdW": 0.43}, "log10_rate_constant_per_second": {"r²SCAN+rVV10": [8.2, 9.0, 9.6, 10.0], "rev-vdW-DF2": [8.3, 9.0, 9.6, 10.0], "optB88-vdW": [7.3, 8.3, 9.0, 9.4], "spread": [1.0, 0.7, 0.6, 0.6]}}, "log10_reverse_rate_constant_per_second": {"r²SCAN+rVV10": [-26.9, -19.4, -14.3, -10.6], "rev-vdW-DF2": [-24.7, -17.6, -12.8, -9.3], "optB88-vdW": [-22.9, -16.1, -11.6, -8.2], "spread": [4.0, 3.3, 2.7, 2.4]}, "log10_chance_that_a_colliding_molecule_reacts_before_it_leaves": {"r²SCAN+rVV10": [0.0, 0.0, -0.2, -0.6], "rev-vdW-DF2": [-0.5, -1.4, -2.0, -2.4], "optB88-vdW": [-0.5, -1.3, -1.9, -2.3], "spread": [0.5, 1.4, 1.8, 1.8]}, "log10_rate_per_site_per_second_if_it_were_the_only_reaction": {"r²SCAN+rVV10": [4.3, 4.2, 4.0, 3.6], "rev-vdW-DF2": [3.8, 2.9, 2.2, 1.8], "optB88-vdW": [3.8, 3.0, 2.3, 1.9], "spread": [0.5, 1.3, 1.8, 1.8]}}, {"equation": "Si(nPr)Cl₃ → SiC₃H₇* + Cl* + Cl* + Cl*", "vibrations": "calculated and estimated", "over_its_transition_state_from_the_bound_molecule": {"log10_prefactor_per_second_at_250_C": 12.8, "log10_rate_constant_per_second": {"r²SCAN+rVV10": [5.0, 6.5, 7.5, 8.3], "rev-vdW-DF2": [5.8, 7.1, 8.1, 8.7], "optB88-vdW": [5.2, 6.7, 7.7, 8.4], "spread": [0.8, 0.6, 0.6, 0.4]}}, "log10_rate_per_site_per_second_if_it_were_the_only_reaction": {"r²SCAN+rVV10": [3.8, 3.1, 2.5, 2.0], "rev-vdW-DF2": [1.5, 1.0, 0.7, 0.5], "optB88-vdW": [1.9, 1.4, 1.0, 0.8], "spread": [2.3, 2.1, 1.8, 1.5]}}]}, "run_times": ["placing of the adsorbate's starts, by geometry alone: 3 s on 4 vCPUs (AMD EPYC).", "relaxations with a learned potential, and not DFT, 2 runs (78 atoms): 2 to 36 s each on one shared H100.", "anneals by molecular dynamics, and relaxations with a learned potential, and not DFT, 3 runs (78 atoms): 49 to 61 s each on one shared H100.", "search for poses with the learned potential PET-MAD-S 1.6.0 and D3 (78 atoms): 810 s on 16 vCPUs (AMD EPYC).", "r²SCAN+rVV10 relaxation, with the learned potential PET-MAD choosing the steps, 10 runs (64 to 78 atoms): 88 to 982 s each on 16 vCPUs (AMD EPYC, Intel Xeon).", "r²SCAN+rVV10 single point, with a search for lower electronic states, 10 runs (64 to 78 atoms): 700 to 1,383 s each on 16 vCPUs (AMD EPYC, Intel Xeon).", "r²SCAN+rVV10 relaxation of a molecule in the DFT code, with the learned potential PET-MAD choosing the steps (14 atoms): 34 s on 8 vCPUs (AMD EPYC).", "r²SCAN+rVV10 single point of a molecule in the DFT code, with a search for lower electronic states (14 atoms): 37 s on 8 vCPUs (AMD EPYC).", "search for the step's paths with the learned potential PET-MAD and D3(BJ), 2 runs (78 atoms): 951 to 3,666 s each on 16 vCPUs (AMD EPYC, Intel Xeon).", "r²SCAN+rVV10 search for saddles and their ends in the DFT code, with the learned potential PET-MAD choosing the steps, 2 runs (78 atoms): 4,381 to 7,569 s each on 16 vCPUs (AMD EPYC).", "rev-vdW-DF2 single point, with a search for lower electronic states, 4 runs (64 to 78 atoms): 237 to 477 s each on 16 vCPUs (AMD EPYC, Intel Xeon).", "optB88-vdW single point, with a search for lower electronic states, 4 runs (64 to 78 atoms): 221 to 649 s each on 16 vCPUs (AMD EPYC, Intel Xeon).", "RPBE single point, with a search for lower electronic states, 4 runs (64 to 78 atoms): 198 to 676 s each on 16 vCPUs (AMD EPYC, Intel Xeon).", "rev-vdW-DF2 single point of a molecule in the DFT code, with a search for lower electronic states (14 atoms): 22 s on 8 vCPUs (AMD EPYC).", "optB88-vdW single point of a molecule in the DFT code, with a search for lower electronic states (14 atoms): 38 s on 8 vCPUs (AMD EPYC).", "RPBE single point of a molecule in the DFT code, with a search for lower electronic states (14 atoms): 14 s on 8 vCPUs (AMD EPYC).", "rev-vdW-DF2 single points on 3 structures in the DFT code, with a search for lower electronic states, 2 runs (78 atoms): 1,114 to 1,391 s each on 16 vCPUs (AMD EPYC).", "optB88-vdW single points on 3 structures in the DFT code, with a search for lower electronic states, 2 runs (78 atoms): 1,373 to 1,408 s each on 16 vCPUs (AMD EPYC).", "RPBE single points on 3 structures in the DFT code, with a search for lower electronic states, 2 runs (78 atoms): 973 to 1,172 s each on 16 vCPUs (AMD EPYC).", "r²SCAN+rVV10 force constants by finite differences in the DFT code, 8 runs (64 to 78 atoms): 431 to 6,588 s each on 16 vCPUs (AMD EPYC, Intel Xeon).", "r²SCAN+rVV10 force constants by finite differences in the DFT code (14 atoms): 553 s on 8 vCPUs (AMD EPYC)."]}